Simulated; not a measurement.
{"formula": "Rb2GdScS4", "space_group": "P-3m1", "property": "magnetic ground state among collinear orders", "method": {"name": "r²SCAN+rVV10", "program": "dft", "known_error": "On compounds whose moments are Gd's in our tests, it told rightly whether a magnet has a net moment or is an antiferromagnet in 74 of 88, and gave a net moment to 14 of the 68 antiferromagnets. Its competing phases and elements may have used any of our builds. Put on one zero, their energies agreed within 0.13 meV per atom in nine of ten, but about one magnetic run in fifty ended in another state."}, "notes": ["The moments are spins alone, and a site's is that within a sphere whose radius is about 0.4 of its atom's shortest bond.", "The gap in r²SCAN+rVV10 is typically 20 to 30% too narrow, by our tests.", "The nearest spins form triangles, whose three spins can't all be opposed. So a non-collinear order, which this search leaves out, may be lower."], "caution": "Some of these results are doubtful; see the notes after them.", "values": {"magnetic_order": "antiferromagnetic", "kind_of_order_is_decided_in_this_method": true, "net_moment_μB_per_formula_unit": 0.0, "site_moments_μB": {"Gd": [6.96, -6.96]}, "list_of_orders": [{"order": "spins opposed in 2/3 of the Gd–Gd pairs at 3.96 Å, 2/3 at 6.86 Å and none at 15.17 Å", "energy_meV_per_magnetic_atom": -1.6}, {"order": "the ground state's order (spins opposed in 2/3 of the Gd–Gd pairs at 3.96 Å, 2/3 at 6.86 Å and all at 15.17 Å)", "energy_meV_per_magnetic_atom": -1.6}, {"order": "spins opposed in 2/3 of the Gd–Gd pairs at 3.96 Å, 1/3 at 6.86 Å and all at 15.17 Å", "energy_meV_per_magnetic_atom": -1.4}, {"order": "spins opposed in none of the Gd–Gd pairs at 3.96 Å, none at 6.86 Å and all at 15.17 Å", "energy_meV_per_magnetic_atom": 0.0}, {"order": "parallel spins", "energy_meV_per_magnetic_atom": 0}]}, "structure": {"cell": {"a": 3.959, "c": 15.172}, "sites": [["Rb", "2d", "1/3", "2/3", 0.2561], ["Gd", "1a", 0, 0, 0], ["Sc", "1b", 0, 0, 0.5], ["S", "2d", "1/3", "2/3", 0.5889], ["S", "2d", "1/3", "2/3", 0.8984]], "relaxed_in": "r²SCAN+rVV10", "starting_structure": "a calculated one from the Open Quantum Materials Database"}, "ground_state": {"method": "r²SCAN+rVV10", "program": "dft", "energy_above_hull_meV_per_atom": 18}, "notes_on_the_results": {"notes": ["By their coarse meshes of k-points, the list's energies can be several meV off.", "Spins are opposed in 2/3 of the Gd–Gd pairs at 3.96 Å. The spins form alternating (011) layers, 3.3 Å apart.", "This is the lowest state found from five collinear starts. The list's distances and energies, per Gd, are from rougher runs with fewer k-points, on the structure relaxed from parallel spins. With the full k-points, and relaxed only where that promised a gain, this state lies 1.4 meV per Gd below parallel spins. Relaxing this order promised next to no gain, so its structure is the one to which the parallel start relaxed."]}}